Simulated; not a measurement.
{"formula": "Ho4Rh7Ge6", "space_group": "Im-3m", "property": "orbital make-up of the electronic states", "method": {"name": "r²SCAN, with Löwdin's projections of the states", "program": "our DFT code", "known_error": "In our tests on 61 crystals, our DFT code and VASP agreed within 0.05 eV on a centre and 1 point on a share nine times in ten, but another choice of orbitals often changes a share by 10 to 60% of itself, and typically moves a centre by 0.1 eV, or by 0.3 for an early metal's d and 0.7 for a metal's p."}, "notes": ["Our DFT code projects the states on free atoms' orbitals, made orthogonal by Löwdin's method, and our own script averages over energy, so counts and shares are approximate.", "A shell's centre is the mean energy of the middle 80% of its filled states, over all its element's atoms, and its marks are the means around their 10% and 90% points. Its count includes its share of the bonds, so a formally empty shell has one too.", "Energies are from the Fermi level, and states are counted down to −12 eV, or −17 for Ho 5d, Ge 4s and Ge 4p. A shell may have gaps between its marks, so its centre is a mean and needn't be a level. Weight in a distant band can pull a mark far out, and the centre too.", "Densities of states are of both spins, and are converged to about 5%, except beside narrow peaks and in dips. Those at the Fermi level are averaged over about 0.1 eV, so beside a steep edge they take in its tail.", "The rest of the states lies in shells that aren't named, such as most elements' outer s, or in no orbital, as between the atoms. Most metals' empty p shells aren't projected on, so their neighbours' counts and shares take in part of that weight.", "The d shell of Ho is wide enough to take in part of the neighbours' states, so its weight in the filled states and at the Fermi level can be too high.", "The remaining notes are on the crystal's structure and ground state.", "Ho is calculated as trivalent, with its 4f electrons held in the core, so their moment and levels are left out. Its PAW file is pslibrary's, regenerated with an added f projector that was set by agreement with VASP."], "structure": {"cell": {"a": 8.318}, "sites": [["Ho", "8c", 0.25, 0.25, 0.25], ["Rh", "2a", 0, 0, 0], ["Rh", "12d", 0.25, 0, 0.5], ["Ge", "12e", 0.3217, 0, 0]], "relaxed_in": "r²SCAN", "starting_structure": "a calculated one from the Open Quantum Materials Database"}, "values": {"filled_shells": {"Ho 5d": {"electrons_per_atom": 2.1, "centre_eV": -3.12, "lower_mark_eV": -7.7, "upper_mark_eV": -0.6}, "Rh 4d": {"electrons_per_atom": 8.3, "centre_eV": -2.71, "lower_mark_eV": -4.6, "upper_mark_eV": -1.2}, "Ge 4s": {"electrons_per_atom": 1.3, "centre_eV": -9.13, "lower_mark_eV": -10.5, "upper_mark_eV": -5.0}, "Ge 4p": {"electrons_per_atom": 2.8, "centre_eV": -3.27, "lower_mark_eV": -5.5, "upper_mark_eV": -0.8}}, "states_at_the_fermi_level_per_eV_per_atom": 0.5, "mean_states_per_eV_per_atom_in_ranges_from_the_fermi_level": {"−1.5 to 0 eV": 0.67, "−0.3 to 0 eV": 0.52, "0 to 0.3 eV": 0.32, "0 to 1.5 eV": 0.36}, "shares_at_the_fermi_level_percent": {"Rh 4d": 39, "Ho 5d": 25, "Ge 4p": 24, "Ge 4s": 2, "the rest": 10}, "states_at_the_fermi_level_per_eV_per_atom_of_its_element": {"Ho 5d": 0.54, "Rh 4d": 0.47, "Ge 4s": 0.032, "Ge 4p": 0.34}}, "ground_state": {"method": "r²SCAN", "program": "our DFT code", "energy_above_hull_meV_per_atom": 0, "magnetic_order_without_4f_moments": "none"}, "notes_on_the_results": {"notes": ["Within 1.5 eV of the Fermi level the density of states, per eV and atom and averaged over about 0.1 eV, is highest (1.48) at −1.40 eV. Within 1.5 eV of the Fermi level it is lowest (0.27) at +0.25 eV."]}, "run_times": {"this_property": ["Our DFT code, r²SCAN single point with density of states (17 atoms, 6×6×6 k-mesh, 11×11×11 k-mesh for the density of states): 19 s on 16 vCPUs (AMD EPYC)."]}}